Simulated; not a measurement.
{"formula": "C20H30MnN16O4S2", "space_group": "P-1", "property": "refractive index and optical absorption", "method": {"name": "r²SCAN+rVV10 by independent particles, moved to HSE06's gap, without excitons, local fields, phonons or spin–orbit coupling", "program": "dft", "known_error": "We have no test on magnets, and in our tests on 54 other crystals with direct gaps over 1.2 eV, it missed the refractive index measured below the gap by 3% on average."}, "notes": ["The onsets share the error of HSE06's gap. In our tests on eight chalcogenides of divalent manganese, HSE06 missed the measured gap by 0.3 eV on average, and was about 1 eV too narrow in the one oxide.", "Coordinates of k are in the reciprocal axes of the conventional cell.", "The remaining notes are on the crystal's structure and ground state.", "Without a U, the gap in r²SCAN+rVV10 of a compound with moments on an open d shell can be several times too narrow.", "r²SCAN+rVV10 can choose the wrong magnetic order, or give one to a crystal that really has none."], "caution": "Some of these results are doubtful; see the notes after them.", "structure": {"cell": {"a": 8.474, "b": 8.773, "c": 10.553, "alpha": 82.18, "beta": 84.38, "gamma": 69.79}, "sites": [["Mn", "1a", 0, 0, 0], ["C", "2i", 0.0342, 0.6686, 0.8796], ["C", "2i", 0.1199, 0.2154, 0.7578], ["C", "2i", 0.221, 0.1805, 0.1215], ["C", "2i", 0.2513, 0.8916, 0.3808], ["C", "2i", 0.2419, 0.9656, 0.7374], ["C", "2i", 0.2645, 0.3297, 0.5683], ["C", "2i", 0.291, 0.2875, 0.4313], ["C", "2i", 0.3017, 0.4293, 0.3345], ["C", "2i", 0.3346, 0.3801, 0.199], ["C", "2i", 0.3747, 0.7583, 0.0778], ["O", "2i", 0.0611, 0.7967, 0.5137], ["O", "2i", 0.326, 0.6866, 0.5489], ["N", "2i", 0.0422, 0.4202, 0.1636], ["N", "2i", 0.0709, 0.1819, 0.0933], ["N", "2i", 0.1251, 0.068, 0.8122], ["N", "2i", 0.2052, 0.3219, 0.1636], ["N", "2i", 0.2091, 0.7838, 0.4891], ["N", "2i", 0.2282, 0.2004, 0.6557], ["N", "2i", 0.2367, 0.8104, 0.0416], ["N", "2i", 0.3086, 0.0406, 0.6412], ["H", "2i", 0.0449, 0.3319, 0.7906], ["H", "2i", 0.1358, 0.968, 0.3365], ["H", "2i", 0.1676, 0.6245, 0.8937], ["H", "2i", 0.1577, 0.4416, 0.5801], ["H", "2i", 0.1865, 0.2509, 0.4102], ["H", "2i", 0.1848, 0.5337, 0.3393], ["H", "2i", 0.2763, 0.8343, 0.7528], ["H", "2i", 0.34, 0.8126, 0.3153], ["H", "2i", 0.3394, 0.0823, 0.1117], ["H", "2i", 0.3136, 0.9619, 0.4216], ["H", "2i", 0.3393, 0.4818, 0.1286], ["H", "2i", 0.3756, 0.3479, 0.599], ["H", "2i", 0.4042, 0.4701, 0.3538], ["H", "2i", 0.4069, 0.183, 0.4227], ["H", "2i", 0.4534, 0.2799, 0.1895], ["S", "2i", 0.4379, 0.3128, 0.8687]], "relaxed_in": "r²SCAN+rVV10", "starting_structure": "a measured one from the Crystallography Open Database"}, "values": {"refractive_index_at_long_wavelengths": 1.66, "electronic_permittivity": 2.75, "refractive_index_at_589_nm": 1.68, "refractive_index_at_589_nm_by_polarisation": {"nearly perpendicular to the ab plane": 1.59, "at 8° from b": 1.63, "at 28° from a": 1.8}, "birefringence_at_long_wavelengths": 0.194, "birefringence_at_589_nm": 0.209, "abbe_number": 40, "onset_of_direct_absorption_at_1_per_μm_eV": 4.38, "onset_above_band_gap_eV": 1.43, "onset_of_direct_absorption_at_10_per_μm_eV": 6.03, "direct_absorption_at_589_nm_per_μm": 0, "efficiency_of_an_ideal_solar_cell_0.5_μm_thick_by_direct_absorption_percent": 0.4}, "ground_state": {"method": "r²SCAN+rVV10", "program": "dft", "energy_above_hull_meV_per_atom": 286, "magnetic_order": "ferromagnetic", "kind_of_order_is_decided_in_this_method": false}, "notes_on_the_results": {"notes": ["Every transition is moved up by 1.78 eV, which makes the least direct gap 2.96 eV, as in HSE06. That is also its band gap, to within 0.02 eV.", "The transition across r²SCAN+rVV10's least direct gap, at the zone-boundary point k = (0.5, 0.5, 0), is forbidden or nearly so: its Kane energy 2|p|²/m is under 0.01 eV. No transition at that point up to 3.0 eV higher has a mean Kane energy of 1 eV.", "Direct absorption that is under 1 per μm, but can still matter in a thick piece, begins at the least direct gap of 2.96 eV.", "Some polarisation reaches 1 per μm at 4.09 eV, and each has done so by 5.64 eV. But they don't all reach it at once until 6.04 eV.", "Up to 10 eV, the mean ε₂, smoothed by 0.1 eV, has 6 peaks, of which the lowest in energy and the most prominent are 0.15 at 4.5 eV, 1.1 at 6.5 eV, 5.6 at 7.7 eV and 3.0 at 8.4 eV.", "Sunlight (AM1.5G) offers 2.1 mA/cm² above the band gap of 2.95 eV, of which a film 500 nm thick on a mirror, with no reflection at its front, absorbs 0.2. With only the radiative loss of a perfect absorber with that gap, a film's efficiency would be 0.4%. That is as uncertain as the absorption near the edge.", "The shift exceeds the gap that it corrects, so the strength of the absorption near the edge is uncertain. Where that absorption is strong, the index is uncertain too, even at long wavelengths. In a magnet one shift for all transitions is crude, and those within an ion's own shell, which colour many such crystals, are missing. Local fields would lower the index and the absorption most for light polarised perpendicular to its chains.", "The remaining notes are on the crystal's structure and ground state.", "The magnetic order is undecided, since the lowest states are too close to rank with confidence. The spins lie 8.5 Å or more apart and hardly couple, so they would be paramagnetic at all but the lowest temperatures."]}, "run_times": {"this_property": ["HSE06 single point with band energies (73 atoms, 12 k-points, bands at 6 k-points, spin-polarised): 66 s on 32 vCPUs (AMD EPYC).", "r²SCAN+rVV10 single point with independent-particle optics (73 atoms, 60 k-points, 304 bands, k·p interpolation between the k-points, spin-polarised): 2.9 min on 16 vCPUs (AMD EPYC).", "r²SCAN+rVV10 single point with independent-particle optics (73 atoms, 60 k-points, 1 k-point for the optics, 92 empty bands, spin-polarised): 2.5 min on 16 vCPUs (AMD EPYC).", "Together these used 2.0 vCPU-hours."]}}